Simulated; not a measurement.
{"formula": "Na2Pb3HfS6", "space_group": "C2/m", "property": "effective masses", "method": {"name": "r²SCAN without spin–orbit coupling or phonons, as the bare bands' conductivity masses, averaged over each edge's carriers at 300 K", "program": "The DFT code and BoltzTraP2 26.3.1", "known_error": "Without spin–orbit coupling, masses in compounds of Tl, Pb, Bi, Po or At can be far off, and in our tests on two lead chalcogenides were about four times the measured ones or more."}, "notes": ["A carrier's mass is the harmonic mean over directions.", "The distance to the next band is the least at one k-point, among the states within 0.1 eV of the edge.", "Spin–orbit coupling on its heavy atoms can change the masses markedly.", "Coordinates of k are in the reciprocal axes of the conventional cell.", "The remaining notes are on the crystal's structure and ground state.", "Without spin–orbit coupling, the gap in r²SCAN of a compound of Pb, Bi or Po can be far wider than the real one, as it is in PbTe and Bi₂Te₃.", "With spin–orbit coupling a gap in r²SCAN is usually too narrow, so it needn't be nearer the real one than the gap without."], "caution": "Some of these results are doubtful; see the notes after them.", "values": {"electron_mass_mₑ": 0.74, "electron_masses_by_direction_mₑ": {"at 13° from a": 0.42, "along b": 0.94, "at 13° from the normal to the ab plane": 1.6}, "electron_density_of_states_mass_mₑ": 1.1, "effective_density_of_conduction_states_at_300_K_per_cm3": 2.7e+19, "conduction_bottom_at": "zone-boundary point k = (0, 1, 0.5)", "distance_to_the_next_conduction_band_eV": 0.26, "hole_mass_mₑ": 0.38, "hole_masses_by_direction_mₑ": {"along [101]": 0.22, "along b": 0.58, "at 2° from [10−1]": 0.59}, "hole_density_of_states_mass_mₑ": 0.4, "effective_density_of_valence_states_at_300_K_per_cm3": 6.3e+18, "valence_top_at": "zone-boundary point k = (0, 0, 0.5)", "distance_to_the_next_valence_band_eV": 0.75}, "structure": {"cell": {"a": 7.09, "b": 12.23, "c": 6.997, "beta": 108.92}, "sites": [["Na", "4g", 0, 0.1683, 0], ["Pb", "2c", 0, 0, 0.5], ["Pb", "4h", 0, 0.3348, 0.5], ["Hf", "2b", 0, 0.5, 0], ["S", "4i", 0.2789, 0, 0.2377], ["S", "8j", 0.2239, 0.3518, 0.2185]], "relaxed_in": "r²SCAN", "starting_structure": "a calculated one from the Alexandria database"}, "ground_state": {"method": "r²SCAN", "program": "dft", "energy_above_hull_meV_per_atom": 34, "magnetic_order": "none"}, "notes_on_the_results": {"notes": ["HSE06 puts the conduction bottom at zone-boundary point k = (0, 0, 0.5), so the electrons' masses may differ from these."]}, "run_times": {"this_property": ["r²SCAN single point with band energies, 6 runs (12 atoms, 36 k-points): from 9 s (bands at 64 k-points) to 24 s (bands at 258 k-points) on 16 vCPUs (Intel Xeon), summing to 98 s.", "BoltzTraP2, band interpolation and Boltzmann transport (12 atoms, 4 bands, 710 irreducible k-points): 27 s on 4 vCPUs (AMD EPYC).", "Together these used 28 vCPU-minutes."]}}